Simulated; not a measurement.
{"formula": "C14H18N2O4S", "space_group": "P-1", "property": "effective masses", "method": {"name": "r²SCAN+rVV10 without spin–orbit coupling or phonons, as the bare bands' conductivity masses, averaged over each edge's carriers at 300 K", "program": "The DFT code and BoltzTraP2 26.3.1"}, "notes": ["A carrier's mass is the harmonic mean over directions.", "The distance to the next band is the least at one k-point, among the states within 0.1 eV of the edge.", "A density-of-states mass gives the effective density of states at 300 K, and can lie under the conductivity mass where a band isn't parabolic.", "Coordinates of k are in the reciprocal axes of the conventional cell.", "The remaining notes are on the crystal's structure and ground state.", "In a crystal of molecules, the gap in r²SCAN+rVV10 was typically 35 to 45% narrower than by G₀W₀ in our tests."], "structure": {"cell": {"a": 5.625, "b": 9.513, "c": 13.41, "alpha": 73.39, "beta": 84.37, "gamma": 81.15}, "sites": [["C", "2i", 0.0073, 0.2737, 0.201], ["C", "2i", 0.0504, 0.8375, 0.7011], ["C", "2i", 0.0876, 0.1587, 0.7798], ["C", "2i", 0.088, 0.7907, 0.0603], ["C", "2i", 0.0946, 0.2218, 0.8608], ["C", "2i", 0.1062, 0.9159, 0.2216], ["C", "2i", 0.2099, 0.3725, 0.4422], ["C", "2i", 0.238, 0.8232, 0.6285], ["C", "2i", 0.2804, 0.8651, 0.0629], ["C", "2i", 0.2907, 0.9279, 0.1438], ["C", "2i", 0.311, 0.3858, 0.0738], ["C", "2i", 0.3465, 0.5498, 0.66], ["C", "2i", 0.4102, 0.5396, 0.3106], ["C", "2i", 0.4452, 0.2772, 0.4761], ["H", "2i", 0.0823, 0.7414, -0.003], ["H", "2i", 0.0799, 0.367, 0.5086], ["H", "2i", 0.1358, 0.3318, 0.3846], ["H", "2i", 0.2285, 0.1672, 0.7179], ["H", "2i", 0.2472, 0.4978, 0.0794], ["H", "2i", 0.2429, 0.2817, 0.8623], ["H", "2i", 0.2239, 0.5382, 0.7286], ["H", "2i", 0.2729, 0.9248, 0.5709], ["H", "2i", 0.2333, 0.3749, 0.0054], ["H", "2i", 0.2727, 0.5106, 0.6017], ["H", "2i", 0.3394, 0.5048, 0.2492], ["H", "2i", 0.369, 0.2158, 0.2161], ["H", "2i", 0.4249, 0.8726, 0.0026], ["H", "2i", 0.4426, 0.9824, 0.1489], ["H", "2i", 0.4285, 0.6572, 0.2817], ["H", "2i", 0.4172, 0.1616, 0.5055], ["H", "2i", 0.5064, 0.3716, 0.0647], ["H", "2i", 0.4825, 0.6889, 0.4626], ["O", "2i", 0.0184, 0.8928, 0.4192], ["O", "2i", 0.1542, 0.6404, 0.8505], ["O", "2i", 0.2429, 0.524, 0.3983], ["O", "2i", 0.3756, 0.0095, 0.3282], ["N", "2i", 0.2412, 0.2769, 0.1678], ["N", "2i", 0.3773, 0.7049, 0.6126], ["S", "2i", 0.1238, 0.9901, 0.3276]], "relaxed_in": "r²SCAN+rVV10", "starting_structure": "a measured one from the Crystallography Open Database"}, "values": {"electron_mass_mₑ": 5.5, "electron_masses_by_direction_mₑ": {"at 6° from the normal to the bc plane": 3.6, "at 5° from [011]": 6.7, "at 16° from [01−1]": 8.2}, "electron_density_of_states_mass_mₑ": 4.0, "effective_density_of_conduction_states_at_300_K_per_cm3": 2e+20, "conduction_bottom_at": "zone-boundary point k = (0.5, 0, 0)", "distance_to_the_next_conduction_band_eV": 0.01, "hole_mass_mₑ": 14, "hole_masses_by_direction_mₑ": {"at 13° from the normal to the bc plane": 8.8, "at 13° from b": 14, "at 7° from the normal to the ab plane": 49}, "hole_density_of_states_mass_mₑ": 6.7, "effective_density_of_valence_states_at_300_K_per_cm3": 4.4e+20, "valence_top_at": "zone-boundary point k = (0.5, 0.5, 0.5)", "distance_to_the_next_valence_band_eV": 0.09}, "ground_state": {"method": "r²SCAN+rVV10", "program": "dft", "energy_above_hull_meV_per_atom": 224, "magnetic_order": "none"}, "notes_on_the_results": {"on_the_method": {"known_error": "We have no test on crystals of molecules or on bands as narrow as its electrons' and holes', whose masses depend strongly on the functional, and whose real carriers often hop as small polarons."}}, "run_times": {"this_property": ["r²SCAN+rVV10 single point with band energies, 5 runs (78 atoms, 16 k-points): from 16 s (bands at 7 k-points) to 2.8 min (bands at 320 k-points) on 16 vCPUs (Intel Xeon), summing to 6.0 min.", "BoltzTraP2, band interpolation and Boltzmann transport (78 atoms, 4 bands, 204 irreducible k-points): 3 s on 4 vCPUs (AMD EPYC).", "Together these used 95 vCPU-minutes."]}}